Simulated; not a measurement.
{"formula": "LaSbS2Br2", "space_group": "P2_1/c", "property": "relaxed structure and ground state", "method": {"name": "r²SCAN0", "program": "dft", "in_general": "The crystal is relaxed with density functional theory in a plane-wave PAW code, using r²SCAN0, a hybrid of r²SCAN with a quarter of exact exchange, with spin. DFT starts from a learned potential's guess (PET-MAD or PET-OMat) where that lies near the starting structure, and from the starting structure too where the guess goes far. A few collinear magnetic orders are tried wherever a moment survives, and the relaxation keeps the starting symmetry unless such an order lowers it. All this is at 0 K, for perfectly ordered crystals, without zero-point energy, spin–orbit coupling, a Hubbard U or long-range dispersion forces. Here r²SCAN relaxes each crystal first and searches its magnetic orders. r²SCAN0 then relaxes it again on a coarser k-mesh, and its energy is corrected to the usual mesh by the change that r²SCAN shows between the two. In HSE06, where we tested it, that leaves an error of about 2 meV per atom in an insulator, and up to 20 in a metal. Where both functionals give a crystal no moments and a gap of over 0.15 eV, and r²SCAN shows that the coarser mesh displaces its structure, that is corrected in the same way.", "caveats": ["Here k is in the reciprocal axes of the conventional cell. r²SCAN0 is meant for wide gaps. In our tests, those that it put under 5 eV were 0.8 eV too wide on average."]}, "values": {"volume_Å3_per_atom": 29.75, "density_g_per_cm3": 4.51, "formation_energy_eV_per_atom": -1.617, "band_gap_eV": 4.05, "least_direct_gap_eV": 4.09, "magnetic_order": "none"}, "structure": {"cell": {"a": 8.78, "b": 9.289, "c": 18.015, "beta": 103.64}, "sites": [["La", "4e", 0.1151, 0.1413, 0.2377], ["La", "4e", 0.3775, 0.6383, 0.2543], ["Sb", "4e", 0.2238, 0.663, 0.9406], ["Sb", "4e", 0.2255, 0.041, 0.9446], ["S", "4e", 0.0252, 0.6495, 0.4428], ["S", "4e", 0.1605, 0.6605, 0.8039], ["S", "4e", 0.1612, 0.0569, 0.8078], ["S", "4e", 0.4223, 0.6488, 0.4442], ["Br", "4e", 0.059, 0.6357, 0.1325], ["Br", "4e", 0.3403, 0.5517, 0.664], ["Br", "4e", 0.3441, 0.1683, 0.6687], ["Br", "4e", 0.42, 0.1369, 0.3634]], "relaxed_in": "r²SCAN0", "starting_structure": "a measured one from the Crystallography Open Database", "before_relaxation": {"space_group": "P2_1/c", "cell": {"a": 8.785, "b": 9.236, "c": 17.372, "beta": 104.09}, "sites": [["La", "4e", 0.1139, 0.1351, 0.2366], ["La", "4e", 0.3776, 0.6301, 0.2555], ["Sb", "4e", 0.2269, 0.6602, 0.946], ["Sb", "4e", 0.2304, 0.0446, 0.9536], ["S", "4e", 0.027, 0.6493, 0.4481], ["S", "4e", 0.1606, 0.666, 0.804], ["S", "4e", 0.1632, 0.0655, 0.8117], ["S", "4e", 0.4266, 0.6484, 0.448], ["Br", "4e", 0.0549, 0.6247, 0.1274], ["Br", "4e", 0.3385, 0.5607, 0.6593], ["Br", "4e", 0.3421, 0.1756, 0.6652], ["Br", "4e", 0.4224, 0.1276, 0.3679]]}}, "measured": ["Measured at an unlisted temperature: a = 8.785 Å, b = 9.236 Å, c = 17.372 Å and β = 104.09° (Gout et al., Journal of Solid State Chemistry 158, 218, 2001; COD 1526152). The relaxed volume is 4.4% larger. In the measured cell, the relaxed fractional coordinates put every atom within 0.16 Å of its measured place."], "notes_on_the_results": {"notes": ["Relaxed LaSbS₂Br₂: space group P2_1/c, 48 atoms in the primitive cell, 29.75 Å³ per atom, 4.51 g/cm³", "Neighbours: La1 has 5 S at 2.99 to 3.19 Å and 4 Br at 3.07 to 3.18 Å. La2 has 3 S (2 at 2.95 and 1 at 3.35 Å) and 6 Br at 3.07 to 3.28 Å [LaS₃Br₆ tricapped trigonal prism]. Sb1 and Sb2 have 3 S at 2.39 to 2.49 Å [SbS₃ trigonal pyramid]. S1 and S4 have 2 Sb at 2.46 to 2.49 Å (90 to 91° apart) and 1 La at 3.19 to 3.35 Å. S2 and S3 have 1 Sb at 2.39 to 2.40 Å and 3 La at 2.95 to 3.06 Å. Br1 and Br4 have 2 La at 3.07 to 3.12 Å (89 to 92° apart). Br2 has 3 La (1 at 3.12, 1 at 3.18 and 1 at 3.28 Å). Br3 has 3 La (1 at 3.09, 1 at 3.15 and 1 at 3.22 Å). The shortest Sb–Sb distance is 3.51 Å.", "The strongest bonds, judged by their lengths, form layers, and the shortest contact between those is Sb–S at 3.41 Å.", "Formation energy: −1.617 eV per atom, from double hcp La (space group P6_3/mmc), rhombohedral Sb (space group R-3m), orthorhombic S₈ (space group Fddd) and solid Br₂ (space group Cmce).", "Magnetism: no moments.", "r²SCAN had relaxed the crystal to 29.61 Å³ per atom.", "Band gap (r²SCAN0): 4.05 eV, indirect, from a point near k = (0.5, 0.25, 0) to a point near k = (0.2, 0, −0.51). At their nearest, the two edges' k-points lie 0.30 Å⁻¹ apart. The least direct gap is 4.09 eV, at a point near k = (0.24, 0, −0.55). On this structure r²SCAN's gap is 2.59 eV, and its least direct gap is 2.62 eV. Here k is in the reciprocal axes of the conventional cell. r²SCAN0 is meant for wide gaps. In our tests, those that it put under 5 eV were 0.8 eV too wide on average."]}, "run_times": {"this_calculation": ["The learned potential PET-MAD, first guess at the structure, which DFT may not use (48 atoms): 16 s on 4 vCPUs (AMD EPYC).", "r²SCAN single point, 2 runs (48 atoms): 32 s (12 k-points, spin-polarised) and 70 s (36 k-points) on 16 vCPUs.", "r²SCAN single point (48 atoms, 4 k-points): 31 s on 4 vCPUs (Intel Xeon).", "r²SCAN relaxation, 2 runs (48 atoms): 28 s (36 k-points, 2 steps) and 1.8 min (12 k-points, 8 steps) on 16 vCPUs.", "r²SCAN0 relaxation (48 atoms, 4 k-points, 7 steps): 6.8 min on 32 vCPUs (Intel Xeon).", "r²SCAN single point with band energies, 3 runs (48 atoms, 12 k-points): from 41 s (bands at 44 k-points) to 54 s (bands at 38 k-points) on 16 vCPUs (AMD EPYC), summing to 2.3 min.", "r²SCAN0 single point with band energies (48 atoms, 4 k-points, bands at 3 k-points): 71 s on 32 vCPUs (AMD EPYC).", "Together these used 6.0 vCPU-hours."]}}